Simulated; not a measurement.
{"formula": "C4H12N2S2Zn", "space_group": "C2/c", "property": "lattice thermal conductivity", "of": {"temperature_K": 600}, "method": {"name": "the phonons' Boltzmann equation with three-phonon, four-phonon and isotope scattering, and wave-like tunnelling between branches, on forces from r²SCAN+rVV10", "program": "The DFT code, phono3py 4.13 and FourPhonon 1.3, with our own scripts for the force constants", "known_error": "In our tests near 300 K, some in PBEsol, crystals that were too anharmonic for this method or had imaginary modes came out at 0.3 to 4 times the measured value."}, "notes": ["An element's sites are numbered in the order in which the structure lists them.", "Wavevectors q are in the reciprocal axes of the conventional cell.", "The remaining notes are on the crystal's structure and ground state.", "In a crystal of molecules, the gap in r²SCAN+rVV10 was typically 35 to 45% narrower than by G₀W₀ in our tests."], "caution": "Some of these results are doubtful; see the notes after them.", "structure": {"cell": {"a": 17.914, "b": 4.822, "c": 9.911, "beta": 107.48}, "sites": [["N", "8f", 0.0829, 0.034, 0.3799], ["H", "8f", 0.0744, 0.0935, 0.4733], ["H", "8f", 0.0833, 0.2159, 0.3257], ["H", "8f", 0.163, 0.2757, 0.9751], ["H", "8f", 0.1688, 0.0116, 0.6984], ["H", "8f", 0.2073, 0.0464, 0.4554], ["H", "8f", 0.226, 0.2969, 0.7828], ["Zn", "4e", 0, 0.7797, 0.25], ["C", "8f", 0.1599, 0.099, 0.9044], ["C", "8f", 0.1696, 0.1938, 0.7645], ["S", "8f", 0.0917, 0.4306, 0.6668]], "relaxed_in": "r²SCAN+rVV10", "starting_structure": "a measured one from the Crystallography Open Database"}, "values": {"conductivity_W_per_m_K": null}, "ground_state": {"method": "r²SCAN+rVV10", "program": "dft", "energy_above_hull_meV_per_atom": 107, "magnetic_order": "none"}, "notes_on_the_results": {"notes": ["The conductivity isn't settled, since the calculation gives its phonons a mean width of 51.7% of their frequencies, counting none as over 100%, which is too wide for the method, whose limit is 8%. That width may be the method's error, since the crystal has stiff bonds, with phonons up to 3383 cm⁻¹, and where such bonds swing, as in a molecular ion, this method can overstate four-phonon scattering. Without four-phonon scattering, whose calculated rates are unsure once they are so high, the mean width would be 7.2%. The fitted force constants give no imaginary phonon.", "Much of the heat would pass by tunnelling between modes, which this method overestimates in a crystal of weakly bound layers, chains or molecules. The solution itself came to 4.55 W/(m K), as a mean over directions. That and the figures below may be far off, and count as no values. In our tests, crystals that were too anharmonic mostly came out at 0.4 to 0.9 times their measured conductivities, but CuI at 4 times. The force constants were fitted to the forces in 70 randomly displaced supercells, with Born charges found by perturbation theory with r²SCAN.", "By direction, the solution came to 3.63 W/(m K) along a, 5.66 along b and 4.45 along c, and its principal values are 3.55, 4.45 and 5.66. The lowest lies 1° from the normal to b and c. The lowest isn't settled, since much of it is tunnelling between modes, which this method overestimates across weakly bound layers or chains. The middle principal value, 4.45, may be too high, since 99% of it is tunnelling between modes, which this method overestimates across weakly bound chains or molecules.", "The heat capacity is 2.53 MJ/(m³ K). In displacements as large as classical thermal motion's, the cubic forces are 20% of the harmonic ones. The strongest bonds set that figure, which says little of a loosely held atom. Over all the modes, most of which carry little heat, the phonons' widths are on average 51.7% of their frequencies, and would be 7.2% without four-phonon scattering. Four-phonon collisions make 59% of the scattering of those that carry the heat.", "Half of the heat is carried by phonons below 34 cm⁻¹, and nine tenths below 141, in a spectrum that reaches 3383 and whose widest gap runs from 1626 to 2963. Half is carried by free paths of over 0.57 nm, in modes that hold 0.87% of the heat capacity. Half is carried by phonons that are faster than 1.5 km/s, and half by those that live longer than 0.46 ps. These medians follow whichever modes still carry the heat, so more scattering can raise them.", "By frequency, in steps of 20 cm⁻¹ from zero, the shares of the heat are 20, 39, 15, 8, 3, 1, 3, 2, 1 and 3%, with 4% above 200. By branch, counted from the lowest at each wavevector, the first 6 carry 22, 25, 14, 5, 5 and 6%, and the other 120 together 22%.", "These are the 8 modes with the largest shares of the heat on this mesh of 126 wavevectors, each with its number of equivalent wavevectors, its frequency, speed and lifetime, and their joint share: branch 2 at q = (0, 0, 1/3), ×2, 20 cm⁻¹, 1.8 km/s, 1.8 ps, 5.2%; branch 1 at q = (1/3, 0, 0), ×2, 10 cm⁻¹, 1.5 km/s, 5.5 ps, 4.8%; branch 3 at q = (0, 1/7, 0), ×2, 34 cm⁻¹, 3.2 km/s, 0.48 ps, 3.7%; branch 1 at q = (0, 1/7, 1/3), ×4, 26 cm⁻¹, 1.8 km/s, 0.84 ps, 3.3%; branch 3 at q = (1/3, 0, 0), ×2, 21 cm⁻¹, 2.9 km/s, 0.89 ps, 3.1%; branch 2 at q = (1/3, 0, −1/3), ×2, 19 cm⁻¹, 1.8 km/s, 1.0 ps, 3.0%; branch 2 at q = (1/3, 1/7, 0), ×4, 20 cm⁻¹, 1.6 km/s, 0.99 ps, 3.0%; branch 1 at q = (1/3, 0, −1/3), ×2, 18 cm⁻¹, 1.6 km/s, 1.1 ps, 2.6%. The modes nearest Γ also stand for the longer waves that the mesh misses, so their shares, and those of the lowest frequencies, depend on the mesh. The four-phonon rates are sampled at random, so the lifetime and share of a mode that is scattered mostly that way can be far off.", "It would be 3% higher without four-phonon scattering, the same with one isotope of each element, and the same by relaxation times. Tunnelling between modes gives 99% of it, or 4.5 W/(m K), which is left out of the shares of the heat above. In grains of 100 nm, whose walls scatter every phonon, it is 4.55 W/(m K), or 100% as much. That includes 4.5 W/(m K) of tunnelling, which was calculated again with the walls' scattering added to the modes' widths. Of the heat in those grains, tunnelling aside, half is carried below 34 cm⁻¹ and nine tenths below 141, and the lowest three branches carry 60%. Tunnelling isn't calculated again for the mean values without four-phonon scattering and with one isotope of each element, but is held at 4.5 W/(m K).", "By the fitted force constants, the lowest optical mode at Γ is 47 cm⁻¹, with 32% of its kinetic energy on C (17% on C2 and 15% on C1), 32% on S, 18% on Zn and 10% on N; and the lowest mode of the waves that double the cell, at the zone-boundary point q = (1, 0, 0), is 20 cm⁻¹, moving the atoms mostly along c, with 32% of its kinetic energy on Zn, 28% on S, 22% on C (11% on C1 and 11% on C2) and 13% on N. Under 40 cm⁻¹ the fit can be off by tens of cm⁻¹, and can hide a weak instability. A mode can be low because its atoms are heavy, so these shares needn't show which atom is held most loosely.", "At 600 K its phonons are strongly damped. Heat then also shifts their frequencies, which is left out, and can change the value by a third or more. The widths and the four-phonon share may be too high, and the conductivity too low, since the crystal has stiff bonds, with phonons up to 3383 cm⁻¹, and where such bonds swing, as in a molecular ion, this method can overstate four-phonon scattering. Hydrogen's zero-point motion is large, and its effect on the force constants is left out. In our test, r²SCAN gave LiH 1.5 times its measured conductivity, and NaH 3 times a pressed pellet's.", "In its harmonic spectrum, by frozen waves, a mode at Γ or on the zone's boundary is too soft, beside the calculation's noise, to be sure of its frequency or that it's real.", "The remaining notes are on the crystal's structure and ground state.", "Its volume ends 6% smaller than in the measured structure from which it began. The calculation leaves out thermal and zero-point expansion."]}, "run_times": {"this_property": ["Drawing of randomly displaced supercells: 7 s on 4 vCPUs (AMD EPYC).", "r²SCAN+rVV10 single point, 74 runs: from 8 s (126 atoms, 3 k-points) to 75 s (210 atoms, 8 k-points) on 16 vCPUs, summing to 29 min.", "r²SCAN DFPT permittivity and Born charges with their ground state (42 atoms, 24 k-points, further k-points of its own for the field's response): 58 s on 16 vCPUs (Intel Xeon).", "phono3py and FourPhonon, phonon Boltzmann transport with three-phonon scattering and randomly sampled four-phonon processes, after a fit of force constants to given forces (42 atoms, 126 three-phonon q-points): 22 min on 16 vCPUs (AMD EPYC).", "Together these used 14 vCPU-hours."]}}